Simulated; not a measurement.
{"formula": "La2Mg4IrCu", "space_group": "Amm2", "property": "relaxed structure and formation energy", "method": {"name": "r²SCAN", "program": "dft", "known_error": "On alloys and other crystals with few anions or none in our tests, it missed measured formation enthalpies by 0.05 eV per atom and volumes by 1.5% on average. Its competing phases and elements may have used any of our builds. Put on one zero, their energies agreed within 0.13 meV per atom in nine of ten, but about one magnetic run in fifty ended in another state."}, "notes": ["A learned potential took the relaxation's first steps, and DFT finished it. No distortion of lower symmetry was looked for, except any that an order of spins or orbitals brings, so the crystal may be unstable against one.", "The values with spin–orbit coupling rest on a further run, with no atom moved. All the others leave it out.", "The hull is built from a list of measured and predicted phases of these elements, in the same method. Most of those were relaxed by a learned potential and then loosely by DFT, which in a few left the potential's cell as it was.", "In our tests the cohesive energies of 22 transition metals missed by 0.4 eV per atom on average, and a compound carries its elements' errors in proportion.", "The states at the Fermi level are averaged over about 0.1 eV.", "A label such as La1 counts that element's sites, in the structure's order.", "The formation energy is relative to double hcp La, hcp Mg, fcc Ir and fcc Cu.", "Our list of phases has no other structure of this formula, so none was compared."], "structure": {"cell": {"a": 8.324, "b": 4.307, "c": 10.298}, "sites": [["La", "2a", 0, 0, 0], ["La", "2b", 0.5, 0, 0.1191], ["Mg", "4c", 0.1925, 0, 0.7175], ["Mg", "4c", 0.3017, 0, 0.4055], ["Ir", "2a", 0, 0, 0.2823], ["Cu", "2b", 0.5, 0, 0.8319]], "relaxed_in": "r²SCAN", "before_relaxation": {"source": "a calculated one from the Open Quantum Materials Database", "space_group": "Amm2", "cell": {"a": 8.335, "b": 4.276, "c": 10.332}, "sites": [["La", "2a", 0, 0, 0], ["La", "2b", 0.5, 0, 0.1233], ["Mg", "4c", 0.1931, 0, 0.7179], ["Mg", "4c", 0.3023, 0, 0.41], ["Ir", "2a", 0, 0, 0.2885], ["Cu", "2b", 0.5, 0, 0.8349]]}}, "values": {"formation_energy_eV_per_atom": -0.342, "energy_above_hull_meV_per_atom": 0, "cohesive_energy_eV_per_atom": 3.56, "band_gap_eV": 0.0, "states_at_fermi_level_per_eV_per_atom": 0.49, "unenhanced_sommerfeld_coefficient_mJ_per_K2_per_mol_of_atoms": 1.16, "density_g_per_cm3": 5.67, "volume_Å3_per_atom": 23.07, "magnetic_order": "none", "formation_energy_with_spin_orbit_eV_per_atom": -0.335, "band_gap_with_spin_orbit_eV": 0.0, "states_at_fermi_level_with_spin_orbit_per_eV_per_atom": 0.5, "dimensions_of_bonding": 3, "is_polar": true, "nearest_neighbours_Å": {"Mg–Ir": 2.77, "Mg–Cu": 2.82, "La–Ir": 2.91, "La–Cu": 2.96}, "neighbours": {"La1": "3 Ir (1 at 2.91 and 2 at 3.11 Å) and 10 Mg (2 at 3.32, 4 at 3.45 and 4 at 3.50 Å)", "La2": "3 Cu (1 at 2.96 and 2 at 3.07 Å) and 10 Mg (2 at 3.38, 4 at 3.49 and 4 at 3.50 Å)", "Mg1": "2 Ir at 2.77 Å, 1 Cu at 2.82 Å, 4 Mg (2 at 3.04, 1 at 3.20 and 1 at 3.34 Å) and 5 La (1 at 3.32 and 4 at 3.50 Å)", "Mg2": "1 Ir at 2.81 Å, 2 Cu at 2.82 Å, 4 Mg (2 at 3.04, 1 at 3.30 and 1 at 3.34 Å) and 5 La (1 at 3.38, 2 at 3.45 and 2 at 3.49 Å)", "Ir": "6 Mg (4 at 2.77 and 2 at 2.81 Å) and 3 La (1 at 2.91 and 2 at 3.11 Å)", "Cu": "6 Mg at 2.82 Å and 3 La (1 at 2.96 and 2 at 3.07 Å)"}, "lowest_mixture_of_other_formulas": [{"formula": "LaMgIr", "space_group": "Pnma", "share_of_atoms": 0.375, "formation_energy_eV_per_atom": -0.655, "structure_is_from": "Alexandria"}, {"formula": "LaMg3", "space_group": "Fm-3m", "share_of_atoms": 0.333, "formation_energy_eV_per_atom": -0.152, "structure_is_from": "the Materials Project"}, {"formula": "LaMg2Cu", "space_group": "Cmcm", "share_of_atoms": 0.167, "formation_energy_eV_per_atom": -0.171, "structure_is_from": "OQMD"}, {"formula": "MgCu2", "space_group": "Fd-3m", "share_of_atoms": 0.125, "formation_energy_eV_per_atom": -0.126, "structure_is_from": "the Materials Project"}], "energy_above_that_mixture_meV_per_atom": -2}, "notes_on_the_results": {"notes": ["The relaxed crystal is itself among the listed phases, one from OQMD.", "No lower state came from starting with parallel spins."]}, "run_times": {"relaxation_and_ground_state": ["The learned potential PET-MAD, first guess at the structure, which DFT may not use (8 atoms): 14 s on 4 vCPUs (AMD EPYC).", "r²SCAN single point, 5 runs (8 atoms): from 19 s (240 k-points, light settings) to 36 s (240 k-points, spin-polarised, light settings) on 4 vCPUs (AMD EPYC), summing to 2.3 min.", "r²SCAN relaxation (8 atoms, 240 k-points, 6 steps): 18 s on 16 vCPUs (AMD EPYC).", "r²SCAN single point with band energies (8 atoms, 240 k-points, bands at 222 k-points): 17 s on 16 vCPUs (AMD EPYC).", "r²SCAN single point with density of states (8 atoms, 108 k-points, 864-point k-mesh for the density of states): 28 s on 4 vCPUs (AMD EPYC).", "r²SCAN+SOC single point with density of states (8 atoms, 108 k-points, 864-point k-mesh for the density of states): 29 s on 16 vCPUs (AMD EPYC).", "Together these used 29 vCPU-minutes."]}}